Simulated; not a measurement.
{"formula": "K2SrP2O6", "space_group": "C2/m", "property": "electric field gradients and quadrupole couplings", "method": {"name": "r²SCAN", "program": "dft", "known_error": "In our tests on 74 crystals, 83 quadrupole couplings of various elements lay typically 10% from the measured ones, and within 25% four times in five, though small ones can be far off."}, "notes": ["The gradients are for atoms at rest. Vzz is the tensor's principal value of largest size. A coupling is the size of eQVzz/h, for the isotope's tabulated quadrupole moment Q (Stone, IAEA, INDC(NDS)-0833, 2021). A site's number counts its element's sites in the structure's order.", "The remaining notes are on the crystal's structure and ground state.", "The gap in r²SCAN is typically 20 to 30% too narrow, by our tests."], "structure": {"cell": {"a": 10.23, "b": 5.882, "c": 6.93, "beta": 123.21}, "sites": [["K", "4i", 0.2109, 0, 0.6921], ["Sr", "2a", 0, 0, 0], ["P", "4i", 0.464, 0, 0.3198], ["O", "4i", 0.2853, 0, 0.1703], ["O", "8j", 0.0337, 0.2836, 0.2871]], "relaxed_in": "r²SCAN", "starting_structure": "a calculated one from the Alexandria database"}, "values": {"sites": {"K": {"Vzz_1e21_V_per_m2": 0.84, "asymmetry": 0.24, "Vzz_axis": "at 60° to its shortest bond (to O)", "isotope": "39K", "quadrupole_coupling_size_MHz": 1.22, "highest_NQR_line_MHz": 0.618}, "Sr": {"Vzz_1e21_V_per_m2": -1.87, "asymmetry": 0.05, "isotope": "87Sr", "quadrupole_coupling_size_MHz": 13.8, "highest_NQR_line_MHz": 2.3}, "P": {"Vzz_1e21_V_per_m2": -0.72, "asymmetry": 0.36}, "O1": {"Vzz_1e21_V_per_m2": 7.24, "asymmetry": 0.22, "isotope": "17O", "quadrupole_coupling_size_MHz": 4.48, "highest_NQR_line_MHz": 1.33}, "O2": {"Vzz_1e21_V_per_m2": 7.17, "asymmetry": 0.26, "isotope": "17O", "quadrupole_coupling_size_MHz": 4.44, "highest_NQR_line_MHz": 1.31}}}, "ground_state": {"method": "r²SCAN", "program": "dft", "energy_above_hull_meV_per_atom": 21, "magnetic_order": "none"}, "run_times": {"this_property": ["r²SCAN single point with electric field gradients (11 atoms, 240 k-points): 33 s on 4 vCPUs (Intel Xeon)."]}}